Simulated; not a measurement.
{"material": "amorphous Zn₇₈Hf₂₂ oxide", "family": "amorphous oxide semiconductors", "design": {"base": "Zn", "second": "Hf", "second_percent": 22, "third": null, "third_percent": 0, "fourth": null, "fourth_percent": 0}, "nominal_atomic_percent": {"Hf": 9.91, "O": 54.95, "Zn": 35.14}, "method": "One cell of this glass, which learned potentials quenched from the melt and DFT then relaxed. One cell's values scatter about the glass's. Springs kept the hot anions from pairing. So fast a quench leaves more disorder than a real glass has, and the composition may really crystallise or unmix. VASP then calculated the cells in r²SCAN+rVV10 at one k-point, without spin. A cell counts as relaxed if no force is over 0.15 eV/Å. A learned potential proposes how the ions follow a strain or a field, and directions in which it slides are pinned. That can leave one cell's modulus a fifth too high. The moduli are Voigt's averages, an upper bound. Neighbours are counted within 1.32 times the cation's usual distance to its three nearest anions, and their means are over the cations. The mean bond length averages each kind of bond's median. The formation energy is from the elements' crystals and molecules, whose runs had their own cutoff and k-meshes, with no correction. The electrons' responses are plain r²SCAN's. ε∞ is from our DFT code, by perturbation theory on a 3×3×3 mesh, with the cells as VASP had relaxed them. The ions' part of κ is VASP's, with Born charges from a finite field at one k-point. The spectrum is VASP's, of independent electrons on a 3×3×3 mesh, with the empty bands raised by HSE06's shift. Tauc's line is fitted where α is 30,000 to 200,000 per cm, and no gap is given where it ends well below the cells' lowest transitions. The index is at 633 nm, from our DFT code's ε∞, with that spectrum's dispersion.", "check_against_measurements": {"summary": "Against measurements on dense films and bulk glasses of oxides and oxynitrides, this method's mean error, and its root-mean-square error in a change, were: density 1% low and 5% (45 cases); Young's modulus 18% low and 21% (29 cases); index 1% high and 3% (34 cases); dielectric constant κ 3% low and 37% (76 cases); Tauc gap 13% low and 23% (31 cases, and 1 with no value). Over amorphous materials of all sorts, they were 1% high and 2% for 50 bond lengths, and 1% high and 13% for 53 coordination numbers. No formation energy or thermal conductivity was compared. Those cases had ε∞ from VASP's finite field at one k-point, so the index and κ with our DFT code's ε∞ haven't been compared with measurements.", "properties": {"density": {"bar": "met", "least_change_taken_as_resolved": "12%"}, "Young's modulus": {"bar": "missed, with an error in a change of 21% (23% among films), against a bar of 11% and 64% for predicting no change", "least_change_taken_as_resolved": "26%"}, "refractive index": {"bar": "missed, with an error in a change of 4.1% among films, against a bar of 3.5% and 19% for predicting no change", "least_change_taken_as_resolved": "7%"}, "dielectric constant κ": {"bar": "missed, with an error in a change of 37% (45% among films), against a bar of 15% and 90% for predicting no change", "least_change_taken_as_resolved": "57%"}, "mean bond length": {"bar": "missed, with an error in a change of 2.7% among films, against a bar of 2% and 22% for predicting no change", "least_change_taken_as_resolved": "4%"}, "mean coordination number": {"bar": "missed, with an error in a change of 13% (15% among films), against a bar of 10% and 69% for predicting no change", "least_change_taken_as_resolved": "17%"}}}, "atoms_in_the_cell": {"Hf": 10, "O": 55, "Zn": 35}, "density_g_per_cm3": 6.539, "youngs_modulus_gpa": 93.011, "mean_coordination": 4.489, "mean_bond_length_angstrom": 2.015, "formation_energy_ev_per_atom": -2.14, "static_dielectric_constant": 14.291, "refractive_index": 2.054, "bulk_modulus_gpa": 89.786, "shear_modulus_gpa": 35.036, "electronic_dielectric_constant": 4.058, "hse06_gap_between_levels_at_gamma_ev": 3.24, "failures": [], "structure_from_the_learned_potential": {"cubic_cell_side_angstrom": 10.839, "positions_angstrom": {"Hf": [[10.585, 4.62, 4.96], [5.117, 9.464, 0.944], [2.916, 3.899, 9.772], [3.468, 6.996, 10.628], [3.087, 1.166, 1.638], [0.706, 9.43, 9.424], [7.411, 4.693, 3.394], [4.324, 2.191, 7.042], [8.125, 9.947, 10.601], [7.564, 1.787, 8.088]], "O": [[8.036, 6.56, 2.712], [6.592, 2.931, 6.736], [0.044, 7.553, 8.643], [5.035, 2.118, 1.296], [5.774, 8.636, 7.065], [10.044, 3.034, 10.69], [6.304, 10.741, 10.676], [5.832, 8.266, 4.135], [7.902, 5.782, 10.123], [7.043, 5.816, 5.084], [1.231, 7.756, 2.657], [2.315, 2.633, 0.45], [4.359, 7.549, 1.532], [0.024, 5.58, 3.312], [3.746, 10.779, 0.075], [10.181, 6.477, 0.719], [3.614, 10.056, 2.473], [10.121, 9.44, 0.057], [3.016, 6.783, 8.52], [3.115, 1.923, 3.462], [2.054, 8.44, 10.726], [8.766, 8.5, 5.956], [2.643, 1.206, 6.591], [4.687, 4.913, 10.433], [1.161, 4.302, 8.915], [7.951, 3.964, 1.556], [5.944, 5.843, 7.851], [9.448, 2.552, 7.5], [2.516, 9.674, 8.19], [5.687, 0.873, 8.007], [3.646, 4.063, 7.761], [8.479, 0.272, 9.01], [6.196, 10.334, 2.542], [4.988, 8.225, 9.875], [8.118, 8.452, 9.105], [5.061, 0.607, 5.295], [7.109, 8.514, 0.923], [6.734, 2.551, 3.597], [10.639, 10.042, 7.609], [0.151, 5.87, 6.425], [5.478, 5.056, 2.809], [9.357, 9.157, 3.056], [3.403, 6.341, 4.98], [0.971, 8.658, 5.519], [2.322, 5.44, 0.358], [1.108, 0.356, 1.726], [8.014, 0.541, 6.298], [8.553, 0.686, 1.21], [0.934, 0.601, 9.626], [6.971, 2.833, 9.743], [8.859, 3.704, 4.625], [3.799, 2.114, 9.139], [4.524, 3.565, 5.426], [0.205, 0.499, 5.109], [1.33, 3.51, 5.011]], "Zn": [[4.086, 8.651, 8.11], [9.927, 7.288, 2.592], [1.776, 1.613, 4.815], [6.957, 7.658, 5.656], [5.104, 4.031, 1.289], [1.194, 6.048, 8.131], [9.397, 4.769, 0.534], [6.144, 10.456, 6.539], [4.791, 6.775, 3.411], [10.445, 7.731, 6.673], [10.139, 0.937, 6.737], [1.992, 9.22, 1.719], [4.883, 10.023, 4.009], [2.936, 4.479, 5.001], [6.489, 7.549, 8.663], [1.906, 7.429, 4.43], [10.152, 10.473, 1.856], [1.614, 10.266, 6.513], [1.084, 6.051, 1.617], [7.403, 8.723, 2.964], [7.757, 2.138, 5.19], [2.827, 0.472, 9.23], [6.795, 1.245, 2.159], [7.402, 6.626, 0.906], [6.163, 4.68, 6.246], [10.545, 3.182, 8.822], [5.337, 1.454, 10.171], [6.399, 4.722, 9.419], [9.435, 7.123, 9.844], [8.678, 9.624, 7.565], [0.554, 1.719, 0.283], [10.168, 9.598, 4.758], [4.905, 2.199, 4.085], [8.254, 2.42, 0.371], [4.055, 5.859, 7.191]]}}, "structure_relaxed_by_dft": {"cubic_cell_side_angstrom": 10.795, "positions_angstrom": {"Hf": [[10.528, 4.58, 4.951], [5.092, 9.423, 0.96], [2.925, 3.898, 9.701], [3.46, 6.955, 10.601], [3.074, 1.183, 1.617], [0.716, 9.401, 9.397], [7.359, 4.665, 3.391], [4.321, 2.155, 6.98], [8.104, 9.907, 10.573], [7.554, 1.799, 8.048]], "O": [[7.976, 6.535, 2.698], [6.553, 2.868, 6.667], [0.062, 7.549, 8.603], [5.009, 2.103, 1.281], [5.764, 8.608, 7.064], [9.98, 3.037, 10.657], [6.298, 10.73, 10.696], [5.775, 8.218, 4.173], [7.874, 5.775, 10.027], [7.051, 5.782, 5.074], [1.227, 7.702, 2.67], [2.304, 2.618, 0.407], [4.345, 7.51, 1.558], [0.003, 5.502, 3.274], [3.725, 10.727, 0.076], [10.147, 6.463, 0.709], [3.587, 10.036, 2.481], [10.093, 9.416, 0.081], [3.028, 6.733, 8.518], [3.09, 1.975, 3.433], [2.047, 8.408, 10.701], [8.725, 8.457, 5.928], [2.606, 1.188, 6.55], [4.68, 4.924, 10.393], [1.165, 4.293, 8.864], [7.841, 4.011, 1.499], [5.916, 5.836, 7.777], [9.417, 2.577, 7.433], [2.516, 9.623, 8.183], [5.682, 0.854, 7.994], [3.66, 4.052, 7.705], [8.451, 0.284, 8.98], [6.166, 10.252, 2.578], [4.992, 8.184, 9.869], [8.106, 8.435, 9.065], [5.006, 0.617, 5.301], [7.083, 8.476, 0.915], [6.72, 2.518, 3.54], [10.613, 10.011, 7.564], [0.181, 5.881, 6.366], [5.402, 4.991, 2.865], [9.309, 9.113, 3.05], [3.387, 6.293, 5.013], [0.986, 8.66, 5.491], [2.323, 5.393, 0.371], [1.1, 0.381, 1.739], [7.997, 0.515, 6.264], [8.533, 0.705, 1.214], [0.899, 0.633, 9.564], [6.927, 2.836, 9.683], [8.81, 3.667, 4.579], [3.794, 2.114, 9.07], [4.513, 3.535, 5.389], [0.139, 0.539, 5.02], [1.301, 3.466, 5.011]], "Zn": [[4.1, 8.632, 8.114], [9.887, 7.262, 2.582], [1.746, 1.572, 4.748], [6.917, 7.608, 5.677], [5.095, 4.022, 1.287], [1.207, 6.038, 8.08], [9.358, 4.762, 0.533], [6.145, 10.411, 6.509], [4.761, 6.738, 3.419], [10.405, 7.729, 6.649], [10.141, 0.955, 6.712], [1.968, 9.184, 1.744], [4.828, 9.967, 4.032], [2.919, 4.414, 4.945], [6.489, 7.499, 8.661], [1.888, 7.374, 4.446], [10.114, 10.45, 1.888], [1.655, 10.219, 6.482], [1.084, 5.99, 1.627], [7.362, 8.645, 2.986], [7.746, 2.079, 5.123], [2.802, 0.494, 9.193], [6.76, 1.19, 2.125], [7.372, 6.587, 0.875], [6.134, 4.636, 6.21], [10.525, 3.141, 8.796], [5.314, 1.442, 10.102], [6.361, 4.713, 9.338], [9.407, 7.099, 9.792], [8.65, 9.605, 7.534], [0.522, 1.723, 0.31], [10.103, 9.579, 4.747], [4.898, 2.194, 4.029], [8.183, 2.429, 0.373], [4.015, 5.861, 7.092]]}}, "run_times": ["r²SCAN response to a field in our DFT code, 4 runs (100 to 102 atoms): 31 to 37 s each on one H100."]}